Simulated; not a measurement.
{"formula": "TiV2Ir9", "space_group": "P4/mmm", "property": "Bader charges", "method": {"name": "r²SCAN, with Bader's analysis of the density", "program": "our DFT code", "known_error": "In our tests on over 100 crystals, our DFT code's and VASP's mean charges of an element differed by 0.01 e in the median, and by about 0.3 e at most, in perchlorates, where our DFT code's match a calculation with all the electrons."}, "notes": ["Sites are numbered by element in the order of the structure's list, and are given only where an element's atoms differ by 0.05 e or more.", "A Bader charge is not an oxidation state: in a salt it's usually smaller, and in an alloy it also counts how the atoms share the space.", "Our own script averages the atoms' charges, and gives any maximum of the density on a bond between two like atoms of a non-metal or metalloid to those atoms.", "Electrons between the atoms, as in an electride, count as an atom's unless the density has a maximum there.", "The values leave out spin–orbit coupling."], "structure": {"cell": {"a": 3.822, "c": 11.477}, "sites": [["Ti", "1a", 0, 0, 0], ["V", "2g", 0, 0, 0.3322], ["Ir", "1c", 0.5, 0.5, 0], ["Ir", "2e", 0, 0.5, 0.5], ["Ir", "2h", 0.5, 0.5, 0.3348], ["Ir", "4i", 0, 0.5, 0.1712]], "relaxed_in": "r²SCAN", "starting_structure": "a calculated one from the Alexandria database"}, "values": {"mean_charges_e": {"Ti": 1.65, "V": 1.42, "Ir": -0.5}, "charges_of_unlike_sites_e": {"Ir1": -0.58, "Ir2": -0.47, "Ir3": -0.46, "Ir4": -0.51}, "mean_basin_volumes_Å3": {"Ti": 8.3, "V": 8.4, "Ir": 15.8}}, "ground_state": {"method": "r²SCAN", "program": "our DFT code", "energy_above_hull_meV_per_atom": 3, "magnetic_order": "none"}, "run_times": {"this_property": ["Our DFT code, r²SCAN single point with Bader charges (12 atoms, 486 k-points): 35 s on 4 vCPUs (AMD EPYC)."]}}